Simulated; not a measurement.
{"formula": "HfSnS3", "space_group": "Pnma", "property": "point defect", "of": {"defect": "interstitial H"}, "method": {"name": "r²SCAN+rVV10 supercell at one k-point, searched from several starting structures in PBEsol, corrected for its size, and set against HSE06's band edges", "program": "VASP 6.6.1, with our DFT code for the band edges and the permittivity, and pydefect 0.10.1 for the correction", "known_error": "Hydrogen's levels were 0.07 eV from measured ones on average in eight semiconductors; formation energies were 0.5 eV off for Schottky and Frenkel pairs, nearly all in halides, and a like calculation of neutral oxygen vacancies was 0.8 eV off."}, "notes": ["Charges from +1 to −1 were calculated, in a supercell of 60 atoms whose images lie 9.9 Å apart. There, at one mean-value k-point, away from Γ, VASP relaxed twelve defect structures with PBEsol, and then, with r²SCAN+rVV10, the best at each charge that the defect held. A relaxation stops, often at its first step in the second functional, once it is predicted to gain under 4 meV more in the first or 8 meV in the second, and that gain is counted. One that runs out of steps may have up to 50 meV left. The size correction (after Kumagai and Oba) uses a static permittivity of 15 to 28 by axis.", "H₂ is taken as no richer than at 1000 K and 1 bar, and all else is at 0 K. Steam and hydrogen's other gaseous compounds are counted only as solids at 0 K, so in a crystal that hydrogen reduces easily the true formation energy is higher.", "Only its likeliest places were calculated, so a lower one may have been missed. Only the nearest neighbours are listed, so longer bonds may be left out.", "The remaining notes are on the crystal's structure and ground state.", "The gap in r²SCAN+rVV10 is typically 20 to 30% too narrow, by our tests."], "structure": {"cell": {"a": 9.232, "b": 3.694, "c": 13.888}, "sites": [["Hf", "4c", 0.1604, 0.25, 0.0498], ["Sn", "4c", 0.0439, 0.25, 0.6712], ["S", "4c", 0.0142, 0.25, 0.8933], ["S", "4c", 0.1723, 0.25, 0.4942], ["S", "4c", 0.2691, 0.25, 0.2158]], "relaxed_in": "r²SCAN+rVV10", "starting_structure": "a measured one from the Crystallography Open Database"}, "values": {"host_band_gap_eV": 1.67, "stable_charges": [1, -1], "transition_levels": [{"charges": "+1/-1", "above_valence_band_eV": 1.27, "below_conduction_band_eV": 0.4}], "formation_energy_with_fermi_level_at_valence_band_top_eV": {"+1": 0.37, "-1": 2.92}, "formation_energy_with_fermi_level_in_mid_gap_eV": 1.21, "growth_for_these_energies": {"favours_the_defect": "most", "chemical_potentials_from_elements_at_0_K_eV": {"H": -0.71}, "in_equilibrium_with": ["H₂ gas at 1000 K and 1 bar"]}}, "ground_state": {"method": "r²SCAN+rVV10", "program": "our DFT code", "energy_above_hull_meV_per_atom": 0, "magnetic_order": "none"}, "notes_on_the_results": {"notes": ["Aligned by the mean electrostatic potential, HSE06's valence-band top lies 0.20 eV below r²SCAN+rVV10's, and its conduction-band bottom 0.21 eV above r²SCAN+rVV10's, whose gap is 1.26 eV with the supercell's settings. These values leave out spin–orbit coupling, which hardly changes the ground state's gap. Unless it is said below, a deep level stays put while those edges move, so its depth changes by that edge's shift.", "The level (+1/−1) takes more than one electron at once (negative U), and there the charge 0 lies 0.37 eV higher by a hydrogen-like estimate.", "At a charge of +1, it has 1 S at 1.34 Å. At a charge of −1, it has 3 Hf at 2.02 to 2.05 Å and 4 S at 2.33 to 2.46 Å."]}, "run_times": {"this_property": ["Our DFT code, r²SCAN single point, 2 runs (20 atoms): 7 s (20 k-points) and 30 s (84 k-points) on 4 vCPUs (AMD EPYC).", "Our DFT code, r²SCAN single point with band energies, 2 runs (20 atoms, 20 k-points): 11 s (bands at 20 k-points) and 14 s (bands at 92 k-points) on 16 vCPUs (AMD EPYC).", "Our DFT code, HSE06 single point with band energies (20 atoms, 32 k-points, bands at 4 k-points): 3.8 min on 32 vCPUs (AMD EPYC).", "Our DFT code, r²SCAN single point with band energies (20 atoms, 48 k-points, bands at 4 k-points): 32 s on 4 vCPUs (AMD EPYC).", "Our DFT code, r²SCAN DFPT Γ-point phonons, permittivity and Born charges with their ground state (20 atoms, 60 k-points, further k-points of its own for the field's response): 3.5 min on 16 vCPUs (AMD EPYC).", "pydefect, finite-size charge corrections, 15 runs: 2 s each on 4 vCPUs (Intel Xeon), summing to 30 s.", "Its runs, timed or not, include those on the perfect crystal, and any on an element, but not those behind its hull of competing phases."]}}